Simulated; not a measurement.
{"step": "CH3CH* → CH3* + CH*", "face": "Ir(100)", "about": "Part of a network of reactions for the thermal atomic layer deposition of Ir on itself. The slab was cut from the crystal at rev-vdW-DF2's lattice (a = 3.859 Å), and is 7.7 Å thick, with its lowest 60% of atoms held. In rev-vdW-DF2 its surface energy is 22% above that of the lowest face that was tried, (111). In rev-vdW-DF2's tests of this slab with Cl, CO and an adatom, a finer k-mesh than the energies' moved an energy of adsorption by up to 0.009 eV (0.5%), a wider cell (where the site was the same) by 0.02 eV (0.9%), and more held layers by 0.06 eV (3.3%), where the percentages are of those energies' mean size. This face is as it was cut. A real clean Ir(100) takes on a denser, nearly hexagonal top layer, which many adsorbates undo, and which wasn't calculated.", "method": "Plane-wave PAW DFT in our DFT code. rev-vdW-DF2 made the structures and vibrations, from starts that learned potentials proposed, and r²SCAN+rVV10, optB88-vdW and RPBE are single points on those structures. optB88-vdW is close kin to rev-vdW-DF2, so their agreement shows little, and RPBE has no dispersion, so it binds large fragments too weakly. A star marks what is adsorbed. Each fragment is alone in its cell on a clean face, where a film that grows is crowded and rough. Energies are electronic, with no zero-point energy unless they say so. The slab is Ir80, with its lowest 48 atoms held, in a cell of 1.19 nm² by 25 Å, with a dipole correction. Its k-mesh is 2×2 shifted for structures and 3×3 shifted for energies, which are extrapolated from a Gaussian smearing of 0.2 eV. Each energy had a search for lower electronic states. rev-vdW-DF2's also tested for a magnet, and the other methods have spin only where it found one. Wavenumbers are with the slab held still, so by the reduced mass the stretch of a bond to one of its atoms is too low, by up to about half where that atom is much the lighter. Reactants and products are each at their lowest found, and apart, from runs that aren't among those timed here. Atoms count as bonded within 1.22 times the sum of their covalent radii plus 0.1 Å, and hollows of different stacking aren't told apart.", "search": "The learned potential PET-MAD began 18 scans and 40 guesses with the bonds half made, and refined the lowest, which it also tried at 24 other places. Another learned potential climbed from 32 copies of the lowest tops. DFT tried 2 of the lowest paths, and a lower one may exist. Moves between sites and conformers are taken to be faster than the step. One calculator jumped between all these structures, which is the likely cause of any warning on its trajectory's energy.", "known_errors": ["Against 15 barriers of small molecules on Ru, Rh, Ir and NiAl, derived from measurements (three are those of functionals that match molecular beams, one of them RPBE), the mean absolute error was 0.41 eV (46% of the mean size) in rev-vdW-DF2, 0.50 (55%) in r²SCAN+rVV10, 0.35 (39%) in optB88-vdW and 0.16 (18%) in RPBE. On average rev-vdW-DF2 put the 7 from the gas 0.56 eV (77%) too low, the 5 splittings on the surface 0.29 eV (31%) too low and the 3 recombinations 0.28 eV (22%) too high. In rev-vdW-DF2, 29 differences between them of over 0.2 eV (0.87 on average) were 58% off, and 86% had the right sign. So rev-vdW-DF2 missed our pass mark (0.2 eV and 25%, with differences under 50% off and 85% right in sign). RPBE met it. Trends between faces are barely tested. No measured case had a halogen, a precursor or a large ligand, or was on Mo or a silicide.", "A random 162 steps were searched again on PET-MAD alone, about three times as hard and from another seed. In rev-vdW-DF2 its top was over 0.1 eV lower (about 14% of a typical barrier) in 24, and that much higher in 11. Only 10 of the lower ones were converged saddles that lead to the products, and those were at most 0.5 eV lower.", "As a test of the program alone, VASP made r²SCAN+rVV10 single points on the same structures for 1099 steps of smaller fragments without spin. Its barriers differed from our DFT code's by a mean 0.004 eV (0.6% of their mean size), and by at most 0.03."], "outcome": "The top is a saddle that was converged on DFT's forces, with a negative curvature along its mode. DFT relaxations from its two sides gave the structures before and after it. Those could stop at 0.05 eV/Å, so either may be a shelf and no true minimum.", "top_above_the_reactants_eV": {"rev-vdW-DF2": 1.17, "r²SCAN+rVV10": 1.16, "optB88-vdW": 1.22, "RPBE": 1.26, "range": "0.10 eV, 8% of their mean size (0.06 eV without RPBE)"}, "reaction_energy_eV": {"rev-vdW-DF2": -0.52, "r²SCAN+rVV10": -0.69, "optB88-vdW": -0.38, "RPBE": -0.35, "range": "0.34 eV, 70% of their mean size (0.31 eV without RPBE)", "signs": "agree"}, "rates": {"about": "By transition-state theory, at kT/h over the highest in free energy of the top and the two sides, with no tunnelling, diffusion or count of equivalent paths. Where two fragments meet, a constant is per site, and is to be multiplied by both coverages. The adsorbate's atoms vibrate harmonically on a rigid slab, with imaginary modes and those under 50 cm⁻¹ raised to that, which understates the entropy of what is loosely bound.", "°C": [200, 300, 400], "forward": {"rev-vdW-DF2_zero_point_change_to_the_top_eV": -0.07, "rev-vdW-DF2_prefactor_over_the_top_at_300_°C_per_s": "5.7e+12", "log10_rate_constant_per_s": {"rev-vdW-DF2": [1.0, 3.1, 4.6], "r²SCAN+rVV10": [1.1, 3.2, 4.6], "optB88-vdW": [0.4, 2.6, 4.2], "RPBE": [0.1, 2.3, 3.9], "range": [1.0, 0.9, 0.7], "range_without_RPBE": [0.7, 0.6, 0.4]}}, "backward": {"rev-vdW-DF2_zero_point_change_to_the_top_eV": 0.05, "rev-vdW-DF2_prefactor_over_the_top_at_300_°C_per_s": "1.3e+13", "log10_rate_constant_per_s": {"rev-vdW-DF2": [-5.4, -2.2, 0.1], "r²SCAN+rVV10": [-7.2, -3.6, -1.1], "optB88-vdW": [-4.5, -1.4, 0.8], "RPBE": [-4.6, -1.5, 0.7], "range": [2.7, 2.2, 1.9], "range_without_RPBE": [2.7, 2.2, 1.9]}}}, "in_rev-vdW-DF2": {"apart": {"CH3CH*": "C to 2 Ir", "CH3*": "C to 2 Ir; H to 1 Ir", "CH*": "C to 4 Ir"}, "along_the_path": {"before": {"eV_against_the_top_on_the_structures_mesh": -1.17, "parting_C1–C3_Å": 1.5, "bonded": "C to 2 Ir"}, "top": {"eV_against_the_top_on_the_structures_mesh": 0.0, "parting_C1–C3_Å": 1.89, "bonded": "C to 2 Ir; C to 1 Ir"}, "after": {"eV_against_the_top_on_the_structures_mesh": -1.46, "parting_C1–C3_Å": 2.84, "bonded": "C to 4 Ir; C to 1 Ir"}}, "at_the_top": {"bonds_to_the_slab_Å": {"C1–Ir(s)": [1.98, 1.99], "C3–Ir(s)": [2.27]}, "own_bonds_Å": {"C1–H2": 1.1, "C1–C3": 1.89, "C3–H4": 1.09, "C3–H5": 1.11, "C3–H6": 1.1}, "bader_charge_e": -0.17, "bader_charges_e": {"C1": -0.31, "H2": 0.1, "C3": -0.16, "H4": 0.05, "H5": 0.08, "H6": 0.07}, "work_function_eV": {"clean": 5.81, "with_it": 5.21}, "d_band_centre_of_the_bonded_atoms_when_clean_eV": -2.02, "largest_move_of_a_slab_atom_Å": 0.22, "wavenumbers_cm-1": "493i 106 176 217 357 417 579 719 763 819 1042 1177 1361 1374 2861 2987 3008 3088", "structure_Å": "C1 0.00 0.00 1.40; H2 0.14 0.75 2.18; C3 -1.19 -1.06 2.41; H4 -1.72 -0.32 3.03; H5 -1.84 -1.94 2.21; H6 -0.30 -1.47 2.90; Ir(s) -1.47 -0.60 0.20; Ir(s) 1.35 -0.62 0.10"}}, "run_times": ["a search for a fragment's poses with the learned potential PET-MAD (86 atoms): 149 s on 16 vCPUs (Intel Xeon).", "a search for a step's saddles with the learned potential PET-MAD (86 atoms): 1,105 s on 16 vCPUs (AMD EPYC).", "rev-vdW-DF2 search for a saddle and its ends in our DFT code, with the learned potential PET-MAD choosing the steps (86 atoms): 1,607 s on 16 vCPUs (Intel Xeon).", "rev-vdW-DF2 relaxation of a slab in our DFT code (80 atoms): 58 s on 16 vCPUs (Intel Xeon).", "rev-vdW-DF2 single point on a slab in our DFT code, with a search for lower electronic states, 3 runs (80 to 86 atoms): 29 to 641 s each on 16 vCPUs (AMD EPYC, Intel Xeon).", "r²SCAN+rVV10 single point on a slab in our DFT code, with a search for lower electronic states, 2 runs (80 to 86 atoms): 193 s each on 16 vCPUs (AMD EPYC).", "optB88-vdW single point on a slab in our DFT code, with a search for lower electronic states, 2 runs (80 to 86 atoms): 49 to 106 s each on 16 vCPUs (AMD EPYC).", "RPBE single point on a slab in our DFT code, with a search for lower electronic states, 2 runs (80 to 86 atoms): 56 to 141 s each on 16 vCPUs (AMD EPYC, Intel Xeon).", "searches for saddles and their ends with a learned potential, and not DFT (86 atoms): 24 s on one shared H100.", "rev-vdW-DF2 force constants of an adsorbate by finite differences in our DFT code (86 atoms): 1,136 s on 16 vCPUs (Intel Xeon)."]}